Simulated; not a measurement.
{"formula": "Te4O9", "space_group": "R-3", "property": "surface energy and band edges", "of": {"face": "(0 0 0 1)", "termination": "3 O, with 3 Te at 0.17 Å, 3 O at 0.37 Å and 3 O at 0.67 Å beneath it as cut"}, "method": {"name": "r²SCAN+rVV10 on a slab, with HSE06 for the band edges that are marked so", "program": "dft", "known_error": "In our tests on ten faces, ionisation energies were on average 0.4 eV off in HSE06 and 0.8 in r²SCAN, and up to 1.1 and 1.7 too low (MgO), and seven faces' affinities 0.3 and 0.4 eV off on average, and up to 0.9 and 1.2; the surface energy is untested."}, "notes": ["Layers, chains or molecules can stay where the learned potential left them, with forces under the limit, so the outer atoms' moves are unsure.", "The cut breaks no bond between nearest neighbours.", "The slab is bare and stoichiometric. A learned potential (PET-OMat) chose its cut and starting positions, from which r²SCAN+rVV10 relaxed it, with its middle held. A reconstruction may have been missed.", "The values leave out spin–orbit coupling.", "The remaining notes are on the crystal's structure and ground state.", "The gap in r²SCAN+rVV10 is typically 20 to 30% too narrow, by our tests."], "structure": {"cell": {"a": 9.327, "c": 14.463}, "sites": [["Te", "6c", 0, 0, 0.1817], ["Te", "18f", 0.0214, 0.2847, 0.5808], ["O", "18f", 0.0187, 0.1736, 0.2593], ["O", "18f", 0.0303, 0.7713, 0.5461], ["O", "18f", 0.0328, 0.1795, 0.9004]], "relaxed_in": "r²SCAN+rVV10", "starting_structure": "a measured one from the Crystallography Open Database", "slab": {"atoms": 130, "thickness_A": 24.1, "surface_cell": {"a": 9.33, "b": 9.33, "gamma": 120.0}}}, "values": {"surface_energy_J_per_m2": 0.27, "cleavage_energy_meV_per_A2": 33.2, "ionisation_energy_eV": 6.89, "electron_affinity_eV": 4.09, "ionisation_energy_hse06_eV": 7.39, "electron_affinity_hse06_eV": 3.82, "gap_at_face_eV": 2.81, "tensile_surface_stress_averaged_over_directions_N_per_m": 0.1, "outer_atoms_move_out_from_slab_middle_A": {"O": 0.05}}, "ground_state": {"method": "r²SCAN+rVV10", "program": "dft", "energy_above_hull_meV_per_atom": 0, "magnetic_order": "none"}, "run_times": {"this_property": ["The learned potential PET-OMat, first guess at the structure, which DFT may not use (26 atoms): 13 s on 4 vCPUs (AMD EPYC).", "The learned potential PET-OMat, screening and relaxations of candidate slabs, 2 runs: 4.0 min (at most 200 atoms, 1 face) and 7.9 min (at most 128 atoms, 12 faces) on 16 vCPUs (Intel Xeon).", "r²SCAN+rVV10 relaxation in a fixed cell, 2 runs (4 k-points, cell with vacuum): 5.5 min (130 atoms, 6 steps) and 5.5 min (78 atoms, 7 steps) on 16 vCPUs.", "r²SCAN+rVV10 single point, 3 runs (cell with vacuum): from 44 s (78 atoms, 4 k-points) to 1.8 min (130 atoms, 9 k-points) on 16 vCPUs, summing to 4.1 min.", "r²SCAN+rVV10 single point (26 atoms, 45 k-points): 24 s on 4 vCPUs (AMD EPYC).", "r²SCAN+rVV10 single point with band energies (130 atoms, 9 k-points, bands at 6 k-points, cell with vacuum): 3.4 min on 16 vCPUs (AMD EPYC).", "r²SCAN+rVV10 single point with band energies, 2 runs (26 atoms, bands at 1 k-point): 19 s (3×3×3 k-mesh) and 20 s (32 k-points) on 4 vCPUs (AMD EPYC).", "HSE06 single point with band energies (26 atoms, 32 k-points, bands at 1 k-point): 90 s on 16 vCPUs (Intel Xeon).", "HSE06 single point (78 atoms, 4 k-points, cell with vacuum): 30 min on 16 vCPUs (AMD EPYC).", "Together these used 17 vCPU-hours."]}}